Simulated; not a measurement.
{"formula": "Cs2Cu2PaSe4", "space_group": "C2/m", "property": "relaxed structure and formation energy", "method": {"name": "r²SCAN+rVV10", "program": "dft", "known_error": "On compounds of Pa to Cm in our tests, with or without rVV10, it missed over 50 measured formation enthalpies by 0.07 to 0.08 eV per atom and 147 volumes by 2.2% on average. Its competing phases and elements may have used any of our builds. Put on one zero, their energies agreed within 0.13 meV per atom in nine of ten, but about one magnetic run in fifty ended in another state."}, "notes": ["A learned potential took the relaxation's first steps, and DFT finished it. No distortion of lower symmetry was looked for, except any that an order of spins or orbitals brings, so the crystal may be unstable against one.", "The values with spin–orbit coupling rest on a further run, with no atom moved and the spins started along c. All the others leave it out. With Pa to Cm we haven't tested the coupling's effect on the formation energy against measurement, and it can differ much between functionals and between programs.", "The hull is built from a list of measured and predicted phases of these elements, in the same method. Most of those were relaxed by a learned potential and then loosely by DFT, which in a few left the potential's cell as it was.", "In our tests the cohesive energies of 22 transition metals missed by 0.4 eV per atom on average, and a compound carries its elements' errors in proportion.", "In our tests the cohesive energies of Th to Cm missed by up to 1 eV per atom.", "A label such as Se1 counts that element's sites, in the structure's order.", "The formation energy is relative to bcc Cs, fcc Cu, tetragonal Pa and trigonal Se.", "Our list of phases has no other structure of this formula, so none was compared.", "Few compounds of Pa have been made, so a missing competing phase is likelier than usual.", "A partly filled 5f shell has several states in r²SCAN, and a calculation can end in one that is up to 0.1 eV per atom above the lowest, with another gap and another ranking of the magnetic orders.", "The moments on protactinium are the spins alone, without the orbital moment, which opposes the spin and is usually as large or larger. The real moments on protactinium, and their order, may be quite different, or they may vanish.", "Protactinium has no stable isotope, so this crystal is radioactive.", "Its gap is called direct or indirect in the zone of the magnetic cell, which is twice as large as the crystal's primitive cell and folds its bands. r²SCAN puts the filled 5f levels of protactinium too high and the empty ones too low, so the real gap may be much wider than r²SCAN's.", "With spin–orbit coupling a gap in r²SCAN+rVV10 is usually too narrow, so it needn't be nearer the real one than the gap without.", "r²SCAN+rVV10 can choose the wrong magnetic order, or give one to a crystal that really has none."], "caution": "Some of these results are doubtful; see the notes after them.", "structure": {"cell": {"a": 15.107, "b": 4.172, "c": 8.346, "beta": 108.11}, "sites": [["Cs", "4i", 0.1406, 0, 0.5619], ["Cu", "4i", 0.3226, 0, 0.0153], ["Pa", "2a", 0, 0, 0], ["Se", "4i", 0.1968, 0, 0.1552], ["Se", "4i", 0.4783, 0, 0.2252]], "relaxed_in": "r²SCAN+rVV10", "before_relaxation": {"source": "a calculated one from the Alexandria database", "space_group": "C2/m", "cell": {"a": 15.244, "b": 4.169, "c": 8.525, "beta": 108.16}, "sites": [["Cs", "4i", 0.1389, 0, 0.566], ["Cu", "4i", 0.3251, 0, 0.0171], ["Pa", "2a", 0, 0, 0], ["Se", "4i", 0.1957, 0, 0.1529], ["Se", "4i", 0.4801, 0, 0.2231]]}}, "values": {"formation_energy_eV_per_atom": -1.212, "energy_above_hull_meV_per_atom": 0, "cohesive_energy_eV_per_atom": 4.27, "band_gap_eV": 0.56, "gap_is_direct": false, "least_direct_gap_eV": 0.58, "density_g_per_cm3": 6.24, "volume_Å3_per_atom": 27.77, "magnetic_order": "antiferromagnetic", "kind_of_order_is_decided_in_this_method": true, "net_moment_μB_per_formula_unit": 0.0, "formation_energy_with_spin_orbit_eV_per_atom": -1.209, "band_gap_with_spin_orbit_eV": 0.41, "dimensions_of_bonding": 3, "is_polar": false, "nearest_neighbours_Å": {"Cu–Se": 2.46, "Pa–Se": 2.85, "Cs–Se": 3.51}, "neighbours": {"Cs": "7 Se at 3.51 to 3.75 Å", "Cu": "4 Se (1 at 2.46, 2 at 2.49 and 1 at 2.52 Å) and 2 Cu at 2.98 Å [CuSe₄ tetrahedron, angles 107 to 114°]", "Pa": "6 Se (2 at 2.85 and 4 at 2.89 Å) [PaSe₆ octahedron]", "Se1": "3 Cu (2 at 2.49 and 1 at 2.52 Å), 1 Pa at 2.85 Å and 3 Cs (2 at 3.51 and 1 at 3.75 Å)", "Se2": "1 Cu at 2.46 Å, 2 Pa at 2.89 Å and 4 Cs (2 at 3.57 and 2 at 3.74 Å)"}, "shortest_distances_of_other_pairs_Å": {"Cu–Pa": 3.43, "Cs–Cu": 3.93}, "lowest_mixture_of_other_formulas": [{"formula": "CsCuPaSe3", "space_group": "Cmcm", "share_of_atoms": 0.667, "formation_energy_eV_per_atom": -1.389, "structure_is_by_analogy": true}, {"formula": "CsCuSe", "space_group": "Cmcm", "share_of_atoms": 0.333, "formation_energy_eV_per_atom": -0.83, "structure_is_from": "Alexandria"}], "energy_above_that_mixture_meV_per_atom": -9}, "notes_on_the_results": {"notes": ["Through its 4 Se, Cu shares edges with 2 Cu and 2 Pa, and corners with 2 Cu (Cu–Se–Cu 114°) and 1 Pa. Through its 6 Se, Pa shares edges with 4 Cu and 2 Pa, and corners with 2 Cu. That count leaves out Cs.", "Against the structure on which the magnetic orders were first compared, the lowest one's relaxation strains the crystal by up to 2.4% and shifts atoms by up to 0.04 Å.", "Spin–orbit coupling changes the gap by at most a third, and on average narrows the direct gaps by under a third of the least one, so the bands are taken not to be inverted by it. Its band edges weren't searched for again with spin–orbit coupling, so its gap with that may be too wide."]}, "run_times": {"relaxation_and_ground_state": ["The learned potential PET-MAD, first guess at the structure, which DFT may not use (9 atoms): 13 s on 4 vCPUs (Intel Xeon).", "r²SCAN+rVV10 single point (9 atoms, 36 k-points, spin-polarised): 24 s on 4 vCPUs (Intel Xeon).", "r²SCAN+rVV10 single point, 16 runs: from 6 s (9 atoms, 192 k-points, spin-polarised, light settings) to 4.1 min (18 atoms, 240 k-points, spin-polarised) on 16 vCPUs, summing to 12 min.", "r²SCAN+rVV10 relaxation, 2 runs (spin-polarised): 32 s (9 atoms, 160 k-points, 5 steps) and 53 s (18 atoms, 45 k-points, 6 steps) on 16 vCPUs (Intel Xeon).", "r²SCAN+rVV10 single point with band energies, 3 runs (18 atoms, spin-polarised): from 33 s (36 k-points, bands at 12 k-points) to 4.5 min (240 k-points, bands at 53 k-points) on 16 vCPUs (Intel Xeon), summing to 8.8 min.", "r²SCAN+rVV10+SOC single point with band energies (18 atoms, 36 k-points, bands at 12 k-points): 3.3 min on 16 vCPUs (Intel Xeon).", "Together these used 6.9 vCPU-hours."]}}